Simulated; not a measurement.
{"step": "RuF* → Ru* + F*", "covered_by": "Si*, 16 in the cell, or 15.7 a nm²", "face": "Ru(0001)", "about": "Part of a network of reactions for the thermal atomic layer deposition of Ru on itself. The slab was cut from the crystal at rev-vdW-DF2's lattice (a = 2.711, c = 4.276 Å), and is 6.4 Å thick, with its lowest 50% of atoms held. In rev-vdW-DF2's tests of this slab with Cl, CO and an adatom, a finer k-mesh than the energies' moved an energy of adsorption by up to 0.01 eV (0.5%), a wider cell (where the site was the same) by 0.01 eV (0.6%), and more held layers by 0.07 eV (3.3%), where the percentages are of those energies' mean size.", "method": "Plane-wave PAW DFT in our DFT code. rev-vdW-DF2 made the structures and vibrations, from starts that learned potentials proposed, and r²SCAN+rVV10, optB88-vdW and RPBE are single points on those structures. optB88-vdW is close kin to rev-vdW-DF2, so their agreement shows little. RPBE has no dispersion, so it binds large fragments too weakly, to the slab and to each other. A star marks what is adsorbed. Energies are electronic, with no zero-point energy unless they say so. PET-MAD ran with D3 dispersion. The slab is Ru64, with its lowest 32 atoms held, in a cell of 1.02 nm² by 22.5 Å, with a dipole correction. Its k-mesh is 2×2 shifted for structures and 3×3 shifted for energies, which are extrapolated from a Gaussian smearing of 0.2 eV. Each energy had a search for lower electronic states. rev-vdW-DF2's also tested for a magnet, and the other methods have spin only where it found one. In a bond or a structure the slab's atoms are marked (s) and the layer's (l), and z is from the slab's highest atom under the layer alone. Atoms count as bonded within 1.22 times the sum of their covalent radii plus 0.1 Å, and hollows of different stacking aren't told apart. Wavenumbers are with the slab held still, so by the reduced mass the stretch of a bond to one of its atoms is too low, by up to about half where that atom is much the lighter. The layer is held still too, so the stretch of a heavy atom's bond to one of its light atoms can be several times too low. The layer serves as the surface. Its atoms stay near their places in the lowest arrangement found in which all touch the slab, and none of the slab's moves by over about 1.8 Å. Each energy is taken against that layer alone. Whatever the equation names is added to the whole layer. Whether such a layer would form, or last at a process's temperature, isn't tested here. Each reactant and product is at its lowest found, in a cell of its own with the whole layer.", "the_layer_alone_in_rev-vdW-DF2": {"copies_by_their_bonds": {"Si to 3 Ru": 16}, "contacts_of_bonding_length_between_copies": {"Si–Si": 48}}, "search": "The learned potential PET-MAD began 18 scans and 40 guesses with the bonds half made, and refined the lowest. DFT tried 1 of its lowest paths, and a lower one may exist. Moves between sites are taken to be faster than the step.", "known_errors": ["Against 15 barriers of small molecules on Ru, Rh, Ir and NiAl, derived from measurements (three are those of functionals that match molecular beams, one of them RPBE), the mean absolute error was 0.41 eV (46% of the mean size) in rev-vdW-DF2, 0.50 (55%) in r²SCAN+rVV10, 0.35 (39%) in optB88-vdW and 0.16 (18%) in RPBE. On average rev-vdW-DF2 put the 7 from the gas 0.56 eV (77%) too low, the 5 splittings on the surface 0.29 eV (31%) too low and the 3 recombinations 0.28 eV (22%) too high. In rev-vdW-DF2, 29 differences between them of over 0.2 eV (0.87 on average) were 58% off, and 86% had the right sign. So rev-vdW-DF2 missed our pass mark (0.2 eV and 25%, with differences under 50% off and 85% right in sign). RPBE met it. Trends between faces are barely tested. No measured case had a halogen, a precursor or a large ligand, or was on Mo or a silicide.", "In all 26 whole reactions that were checked against tabulated enthalpies (of metal halides, carbonyls and RuO₄), all four methods put the way from the gaseous precursor to the film too far uphill, by a mean 1.6 to 1.9 eV a molecule (47% to 57% of the mean size). Their spread doesn't show this error, and how it's shared among the steps is unknown.", "That check is of clean faces. Among spectators only two values were checked, water's binding among O on Ru and CO's barrier to burning among O on Rh (with 0.44 of a layer, against the measured 0.5), and the mean absolute error was 0.18 eV (20% of the mean size) in rev-vdW-DF2, 0.33 (37%) in r²SCAN+rVV10, 0.18 (21%) in optB88-vdW and 0.27 (30%) in RPBE. These are too few for a pass.", "A lower arrangement may exist. A fragment that is no step's reactant has seldom had such a start.", "Of 161 random states and tops on covered faces, a search twice as long from another seed found one lower by over 0.1 eV for 29 (18%), by 1.12 eV at most, and only a higher one for 25. It found one for 1 of the 2 that had none.", "In 14 random cases with no spin in the narrower cells, VASP's r²SCAN+rVV10 gave the saddles' heights over their two ends within 0.008 eV of this program's on average (1.0% of their mean size), and 0.04 eV at worst."], "outcome": "The top is a saddle that was converged on DFT's forces, with a negative curvature along its mode. DFT relaxations from its two sides gave the structures before and after it. Those could stop at 0.05 eV/Å, so either may be a shelf and no true minimum. The Ru–F distance is already 2.67 Å in the minimum before this saddle, which is past what counts as a bond. ", "top_above_the_reactants_eV": {"covered": {"rev-vdW-DF2": 0.56, "r²SCAN+rVV10": 0.52, "optB88-vdW": 0.49, "RPBE": 0.64, "range": "0.15 eV, 27% of their mean size (0.07 eV without RPBE)"}, "clean": {"r²SCAN+rVV10": 1.07, "optB88-vdW": 1.09, "RPBE": 1.28}}, "top_above_the_products_eV": {"covered": {"rev-vdW-DF2": 0.61, "r²SCAN+rVV10": 0.76, "optB88-vdW": 0.56, "RPBE": 0.56, "range": "0.20 eV, 32% of their mean size (0.20 eV without RPBE)"}, "clean": {"r²SCAN+rVV10": 0.42, "optB88-vdW": 0.4, "RPBE": 0.37}}, "reaction_energy_eV": {"covered": {"rev-vdW-DF2": -0.04, "r²SCAN+rVV10": -0.25, "optB88-vdW": -0.07, "RPBE": 0.09, "range": "0.34 eV, 302% of their mean size (0.21 eV without RPBE)", "signs": "differ, but only by RPBE's"}, "clean": {"rev-vdW-DF2": 0.7, "r²SCAN+rVV10": 0.65, "optB88-vdW": 0.68, "RPBE": 0.92}}, "rise_of_the_top_from_the_clean_face_eV": {"r²SCAN+rVV10": -1.85, "RPBE": -1.58, "signs": "agree"}, "rates": {"about": "By transition-state theory, at kT/h over the highest in free energy of the top and the two sides, with no tunnelling, diffusion or count of equivalent paths. Where two fragments meet, a constant is per site, and is to be multiplied by both coverages. The adsorbate's atoms vibrate harmonically on a rigid slab, with imaginary modes and those under 50 cm⁻¹ raised to that, which understates the entropy of what is loosely bound. They leave out the layer's own vibrations and the entropy of its arrangements.", "°C": [200, 300, 400], "forward": {"rev-vdW-DF2_zero_point_change_to_the_top_eV": -0.01, "rev-vdW-DF2_prefactor_over_the_top_at_300_°C_per_s": "1.4e+12", "log10_rate_constant_per_s": {"rev-vdW-DF2": [6.2, 7.2, 8.0], "r²SCAN+rVV10": [6.7, 7.7, 8.3], "optB88-vdW": [6.9, 7.9, 8.5], "RPBE": [5.3, 6.5, 7.4], "range": [1.6, 1.4, 1.1], "range_without_RPBE": [0.7, 0.7, 0.5]}}, "backward": {"rev-vdW-DF2_zero_point_change_to_the_top_eV": -0.01, "rev-vdW-DF2_prefactor_over_the_top_at_300_°C_per_s": "4.1e+12", "log10_rate_constant_per_s": {"rev-vdW-DF2": [6.3, 7.4, 8.2], "r²SCAN+rVV10": [4.6, 6.0, 7.0], "optB88-vdW": [6.7, 7.8, 8.5], "RPBE": [6.8, 7.8, 8.5], "range": [2.2, 1.8, 1.5], "range_without_RPBE": [2.1, 1.8, 1.5]}}}, "in_rev-vdW-DF2": {"apart": {"RuF*": "Ru to 3 Si", "Ru*": "Ru to 3 Si", "F*": "F to 1 Si"}, "along_the_path": {"before": {"eV_against_the_top_on_the_structures_mesh": -0.03, "parting_Ru1–F2_Å": 2.67, "bonded": "Ru to 4 Si; F to 1 Si"}, "top": {"eV_against_the_top_on_the_structures_mesh": 0.0, "parting_Ru1–F2_Å": 2.72, "bonded": "Ru to 4 Si; F to 1 Si"}, "after": {"eV_against_the_top_on_the_structures_mesh": -0.14, "parting_Ru1–F2_Å": 3.08, "bonded": "Ru to 3 Si; F to 1 Si"}}, "at_the_top": {"bonds_to_the_slab_Å": {"Ru1–Si(l)": [2.24, 2.24, 2.35, 2.79], "F2–Si(l)": [1.66]}, "bader_charge_e": -1.76, "bader_charges_e": {"Ru1": -0.88, "F2": -0.88}, "work_function_eV": {"the_layer_alone": 5.33, "with_it": 4.88}, "wavenumbers_cm-1": "80 151 168 176 232 551", "structure_Å": "Ru1 0.00 0.00 3.44; F2 0.00 -2.71 3.57; Si(l) -1.61 -0.19 1.89; Si(l) -0.02 -2.36 1.95; Si(l) 1.64 -0.16 1.91; Si(l) 0.00 1.84 1.97"}}, "doubts": ["Some of these results are doubtful; see the notes after them."], "notes_on_the_results": {"doubts": ["On a rigid slab the saddle has no imaginary mode, so its lowest one is left out of the rates.", "The layer itself may not last. In rev-vdW-DF2 a structure of it in which a copy rose out of contact with the slab lay 0.62 eV lower, and was set aside."]}, "run_times": ["a search for a fragment's layers with the learned potential PET-MAD (86 atoms): 1,168 s on 16 vCPUs (AMD EPYC).", "anneals by molecular dynamics, and relaxations with a learned potential, and not DFT (80 atoms): 99 s on one shared H100.", "relaxations with a learned potential, and not DFT (80 atoms): 1 s on one shared H100.", "rev-vdW-DF2 relaxation of a slab in our DFT code, 5 runs (80 atoms): 40 to 70 s each on 16 vCPUs (AMD EPYC).", "rev-vdW-DF2 single point on a slab in our DFT code, with a search for lower electronic states, 3 runs (80 to 82 atoms): 19 to 470 s each on 16 vCPUs (AMD EPYC, Intel Xeon).", "a search for a fragment's poses with the learned potential PET-MAD (82 atoms): 133 s on 16 vCPUs (AMD EPYC).", "a search for a step's saddles with the learned potential PET-MAD (82 atoms): 922 s on 16 vCPUs (AMD EPYC).", "rev-vdW-DF2 search for a saddle and its ends in our DFT code, with the learned potential PET-MAD choosing the steps, 2 runs (82 atoms): 241 to 348 s each on 16 vCPUs (AMD EPYC).", "r²SCAN+rVV10 single point on a slab in our DFT code, with a search for lower electronic states, 2 runs (80 to 82 atoms): 103 to 209 s each on 16 vCPUs (AMD EPYC).", "optB88-vdW single point on a slab in our DFT code, with a search for lower electronic states, 2 runs (80 to 82 atoms): 30 to 89 s each on 16 vCPUs (AMD EPYC, Intel Xeon).", "RPBE single point on a slab in our DFT code, with a search for lower electronic states, 2 runs (80 to 82 atoms): 25 to 94 s each on 16 vCPUs (AMD EPYC, Intel Xeon).", "rev-vdW-DF2 force constants of an adsorbate by finite differences in our DFT code (82 atoms): 362 s on 16 vCPUs (Intel Xeon)."]}